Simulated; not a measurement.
{"material": "amorphous Ge₁₇Sb₁₃As₉Se₆₁", "family": "selector and phase-change alloys", "design": {"base": "Se", "second": "Ge", "second_percent": 17, "third": "As", "third_percent": 9, "fourth": "Sb", "fourth_percent": 13}, "nominal_atomic_percent": {"As": 9.0, "Ge": 17.0, "Sb": 13.0, "Se": 61.0}, "method": "One cell of this glass, which learned potentials quenched from the melt and DFT then relaxed. One cell's values scatter about the glass's. The melts were cooled under a load, which was chosen to bring six trial glasses near their measured densities. So fast a quench leaves more disorder than a real glass has, and the composition may really crystallise or unmix. VASP then calculated the cells in r²SCAN+rVV10 at one k-point, without spin. A cell counts as relaxed if no force is over 0.15 eV/Å. A learned potential proposes how the ions follow a strain or a field, and directions in which it slides are pinned. That can leave one cell's modulus a fifth too high. The moduli are Voigt's averages, an upper bound. Neighbours are counted within 0.4 Å of the sum of their covalent radii but not across four-membered rings, and their means are over the atoms. The mean bond length averages each kind of bond's median. The formation energy is from the elements' crystals and molecules, whose runs had their own cutoff and k-meshes, with no correction. The electrons' responses are plain r²SCAN's. The spectrum is of independent electrons on a finer mesh, with the empty bands raised by HSE06's shift. Tauc's line is fitted where α is 100,000 to 400,000 per cm. The index is at 1550 nm, from that spectrum alone. The index leaves out the defects' absorption, below the Tauc gap or under 0.25 eV in r²SCAN. A nearly gapless cell's index can be a fifth from the others'.", "check_against_measurements": {"summary": "Against measurements on chalcogenide films and glasses, this method's mean error, and its root-mean-square error in a change, were: density 3% low and 4% (32 cases, and 1 with no value); Young's modulus 14% low and 20% (32 cases); index 7% high and 11% (18 cases); dielectric constant κ 4% high and 24% (8 cases, and 2 with no value); Tauc gap 22% low and 29% (27 cases). Over amorphous materials of all sorts, they were 1% high and 2% for 50 bond lengths, and 1% high and 13% for 53 coordination numbers. Between like materials the Tauc gap did no better than predicting no change. There were too few cases to judge dielectric constant κ. No formation energy or thermal conductivity was compared.", "properties": {"density": {"bar": "met", "least_change_taken_as_resolved": "10%"}, "Young's modulus": {"bar": "missed, with an error in a change of 20%, against a bar of 13% and 44% for predicting no change", "least_change_taken_as_resolved": "22%"}, "refractive index": {"bar": "missed, with an error in a change of 11%, against a bar of 3.5% and 22% for predicting no change", "least_change_taken_as_resolved": "13%"}, "mean bond length": {"bar": "missed, with an error in a change of 2.7% among films, against a bar of 2% and 22% for predicting no change", "least_change_taken_as_resolved": "4%"}, "mean coordination number": {"bar": "missed, with an error in a change of 13% (15% among films), against a bar of 10% and 69% for predicting no change", "least_change_taken_as_resolved": "17%"}}, "failed": {"Tauc gap, between like materials": "an error in a change of 29%, against a bar of 9% and 24% for predicting no change"}}, "atoms_in_the_cell": {"As": 9, "Ge": 17, "Sb": 13, "Se": 61}, "density_g_per_cm3": 4.415, "youngs_modulus_gpa": 15.091, "mean_coordination": 2.58, "mean_bond_length_angstrom": 2.471, "formation_energy_ev_per_atom": -0.156, "static_dielectric_constant": 8.848, "refractive_index": 2.718, "tauc_gap_ev": 1.57, "bulk_modulus_gpa": 12.774, "shear_modulus_gpa": 5.79, "electronic_dielectric_constant": 6.982, "hse06_gap_between_levels_at_gamma_ev": 1.476, "failures": [], "structure_from_the_learned_potential": {"cubic_cell_side_angstrom": 14.555, "positions_angstrom": {"As": [[9.39, 7.438, 2.794], [8.299, 5.279, 7.554], [0.772, 2.86, 13.121], [14.242, 6.315, 8.004], [7.551, 12.57, 7.697], [2.483, 11.614, 4.485], [6.371, 5.506, 9.091], [5.054, 14.018, 12.238], [2.519, 10.402, 6.655]], "Ge": [[13.99, 12.026, 6.569], [7.075, 7.999, 14.553], [9.137, 3.352, 9.805], [13.66, 10.871, 12.595], [3.276, 3.829, 3.209], [0.917, 8.173, 14.131], [6.881, 12.793, 10.089], [4.81, 1.368, 1.185], [2.072, 6.357, 8.795], [11.642, 3.351, 11.54], [5.209, 4.743, 0.12], [10.339, 11.707, 6.865], [6.387, 13.482, 2.556], [1.355, 5.01, 12.053], [2.151, 6.723, 5.105], [12.92, 13.418, 0.337], [13.027, 5.646, 13.612]], "Sb": [[14.298, 0.101, 4.054], [4.795, 2.727, 6.931], [12.536, 6.165, 3.807], [3.792, 13.906, 7.455], [8.322, 10.936, 3.418], [8.243, 3.096, 2.737], [10.971, 12.799, 11.253], [12.44, 3.15, 6.512], [11.396, 2.116, 2.133], [1.695, 13.156, 13.191], [4.905, 8.222, 7.587], [8.454, 9.184, 11.805], [3.773, 7.633, 1.879]], "Se": [[13.15, 14.23, 6.341], [10.239, 12.303, 4.608], [8.37, 12.751, 1.527], [4.786, 10.849, 7.396], [4.482, 13.558, 1.113], [6.123, 12.016, 4.379], [11.214, 4.502, 9.495], [10.872, 4.774, 13.3], [14.182, 3.977, 0.321], [7.033, 7.856, 9.056], [0.065, 11.291, 4.386], [10.533, 5.343, 2.25], [9.982, 1.9, 4.291], [1.908, 9.425, 1.31], [12.34, 10.693, 7.627], [13.779, 2.678, 4.218], [13.666, 2.105, 11.542], [3.107, 8.371, 9.484], [3.271, 5.566, 6.86], [7.54, 5.691, 0.225], [2.721, 13.942, 5.009], [5.997, 0.456, 6.575], [13.364, 11.1, 0.402], [4.852, 11.933, 10.952], [0.134, 7.637, 5.976], [11.389, 5.469, 6.021], [2.853, 0.426, 11.788], [0.366, 0.115, 0.319], [8.559, 10.346, 7.644], [2.964, 1.642, 8.392], [8.41, 12.044, 11.858], [0.107, 4.036, 7.539], [2.481, 6.48, 13.597], [1.265, 11.901, 8.083], [13.868, 6.026, 11.418], [9.876, 1.717, 11.338], [8.377, 2.837, 7.629], [5.354, 4.762, 2.699], [6.0, 2.385, 14.04], [10.973, 13.902, 13.636], [11.371, 8.524, 3.68], [6.14, 1.279, 3.243], [5.935, 9.17, 1.717], [1.535, 5.501, 3.157], [13.241, 7.623, 0.333], [11.989, 14.024, 2.479], [6.075, 8.485, 12.444], [7.084, 5.745, 5.536], [2.887, 2.565, 5.146], [8.652, 7.484, 5.1], [9.683, 13.684, 8.076], [7.534, 4.666, 10.992], [2.773, 4.583, 10.224], [0.876, 9.431, 12.11], [14.25, 12.887, 11.499], [9.201, 9.049, 14.272], [6.431, 0.528, 10.544], [9.207, 1.873, 0.704], [3.771, 8.305, 4.4], [2.667, 2.372, 1.431], [11.63, 10.28, 11.561]]}}, "structure_relaxed_by_dft": {"cubic_cell_side_angstrom": 14.62, "positions_angstrom": {"As": [[9.45, 7.605, 2.777], [8.395, 5.409, 7.611], [0.79, 2.712, 13.14], [14.239, 6.344, 8.037], [7.595, 12.699, 7.561], [2.484, 11.692, 4.277], [6.456, 5.699, 9.136], [5.033, 13.354, 12.181], [2.522, 10.425, 6.436]], "Ge": [[14.117, 12.292, 6.487], [7.019, 8.269, 0.003], [9.146, 3.449, 9.935], [13.571, 10.771, 12.8], [3.275, 3.84, 3.383], [0.843, 8.072, 14.206], [6.822, 12.554, 9.918], [4.921, 1.535, 1.286], [2.022, 6.391, 8.755], [11.64, 3.216, 11.664], [5.255, 5.064, 0.48], [10.484, 11.969, 6.831], [6.625, 13.669, 2.516], [1.324, 4.918, 12.081], [2.085, 6.757, 5.1], [13.266, 13.559, 14.579], [13.085, 5.497, 13.744]], "Sb": [[14.366, 0.341, 4.014], [4.554, 2.628, 7.344], [12.545, 6.292, 3.856], [3.825, 13.786, 7.351], [8.527, 11.095, 3.548], [8.218, 3.059, 2.535], [11.463, 13.029, 11.247], [12.338, 3.26, 6.461], [11.475, 2.118, 2.152], [2.027, 12.775, 13.644], [4.878, 8.212, 7.591], [8.47, 9.117, 11.772], [3.78, 7.756, 1.866]], "Se": [[13.305, 14.506, 6.37], [10.358, 12.641, 4.582], [8.595, 12.822, 1.566], [4.837, 10.788, 7.034], [4.93, 13.823, 0.861], [6.222, 12.166, 4.272], [11.272, 4.529, 9.698], [10.947, 4.552, 13.521], [14.352, 3.829, 0.317], [7.044, 8.085, 9.034], [0.033, 11.615, 4.258], [10.54, 5.523, 2.259], [9.94, 2.074, 4.257], [1.762, 9.356, 1.351], [12.493, 10.993, 7.623], [13.725, 2.917, 4.218], [13.635, 1.907, 11.711], [3.021, 8.421, 9.443], [3.179, 5.549, 6.822], [7.551, 6.024, 0.573], [2.961, 13.967, 4.815], [6.019, 0.583, 6.815], [13.18, 11.093, 0.466], [4.563, 11.852, 10.261], [0.098, 7.704, 6.027], [11.366, 5.621, 6.076], [3.07, 0.102, 12.249], [0.978, 14.141, 0.821], [8.706, 10.498, 7.375], [2.671, 1.235, 8.445], [8.23, 11.738, 11.646], [14.602, 4.064, 7.58], [2.42, 6.351, 13.687], [1.373, 12.021, 7.941], [13.871, 5.888, 11.523], [9.789, 1.697, 11.397], [8.417, 2.974, 7.735], [5.353, 4.829, 3.028], [6.138, 2.792, 14.376], [10.907, 13.836, 13.512], [11.461, 8.659, 3.741], [6.201, 1.341, 3.369], [5.781, 9.455, 1.661], [1.527, 5.5, 3.167], [13.256, 7.486, 0.384], [12.31, 14.247, 2.428], [6.053, 8.393, 12.469], [7.167, 5.743, 5.584], [2.881, 2.507, 5.287], [8.511, 7.614, 5.064], [9.666, 13.829, 8.124], [7.567, 4.858, 11.079], [2.695, 4.578, 10.185], [0.757, 9.347, 12.221], [14.328, 12.911, 12.025], [9.123, 9.31, 14.318], [6.484, 0.135, 10.817], [9.309, 1.691, 0.682], [3.739, 8.346, 4.417], [2.712, 2.365, 1.596], [11.657, 10.392, 11.484]]}}, "run_times": ["melt and quench on a learned NEP in LAMMPS, and an anneal on PET-MAD-S 1.6, 6 runs (100 atoms): 761 to 852 s each on 4 vCPUs (Intel Xeon).", "r²SCAN+rVV10 relaxation in VASP, 6 runs (100 atoms): 706 to 2,463 s each on 16 vCPUs (AMD EPYC, Intel Xeon).", "r²SCAN response to a field in VASP, 4 runs (100 atoms): 1,384 to 2,588 s each on 16 vCPUs (AMD EPYC, Intel Xeon).", "r²SCAN+rVV10 force constants in VASP, 4 runs (100 atoms): 590 to 664 s each on 16 vCPUs (AMD EPYC, Intel Xeon).", "r²SCAN+rVV10 elastic constants in VASP, 6 runs (100 atoms): 673 to 2,272 s each on 16 vCPUs (AMD EPYC, Intel Xeon).", "HSE06 levels in VASP, 4 runs (100 atoms): 214 to 247 s each on 16 vCPUs (AMD EPYC, Intel Xeon).", "r²SCAN optical spectrum in VASP, 4 runs (100 atoms): 505 to 663 s each on 16 vCPUs (AMD EPYC, Intel Xeon)."]}